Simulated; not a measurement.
{"formula": "FeSc2NpO8", "space_group": "Cmmm", "property": "refractive index and optical absorption", "method": {"name": "r²SCAN+U by independent particles, moved to HSE06's gap, without excitons, local fields, phonons or spin–orbit coupling", "program": "dft", "known_error": "We have no test on magnets, and in our tests on 54 other crystals with direct gaps over 1.2 eV, it missed the refractive index measured below the gap by 3% on average."}, "notes": ["Spin–orbit coupling, which is left out, narrows the band gap by an estimated 0.15 eV, and may move the onsets by as much.", "The onsets share the error of HSE06's gap. In our tests on 44 magnetic insulators of 3d metals, HSE06 missed the measured gap, mostly an edge of absorption, by 0.7 eV on average, and was usually too wide.", "The remaining notes are on the crystal's structure and ground state.", "In our tests on oxides, the gap in r²SCAN with a U missed measured ones by 0.5 eV on average, and was about as often too wide as too narrow.", "With spin–orbit coupling a gap in r²SCAN+U is usually too narrow, so it needn't be nearer the real one than the gap without.", "r²SCAN+U can choose the wrong magnetic order, or give one to a crystal that really has none."], "caution": "Some of these results are doubtful; see the notes after them.", "values": {"refractive_index_at_long_wavelengths": 2.29, "electronic_permittivity": 5.22, "refractive_index_at_589_nm": 2.43, "refractive_index_at_589_nm_by_polarisation": {"along a": 2.44, "along b": 2.27, "along c": 2.56}, "birefringence_at_long_wavelengths": 0.247, "birefringence_at_589_nm": 0.283, "abbe_number": null, "onset_of_direct_absorption_at_1_per_μm_eV": 2.54, "onset_above_band_gap_eV": 0.1, "onset_of_direct_absorption_at_10_per_μm_eV": 3.38, "direct_absorption_at_589_nm_per_μm": 0, "efficiency_of_an_ideal_solar_cell_0.5_μm_thick_by_direct_absorption_percent": 10.3}, "structure": {"cell": {"a": 6.608, "b": 6.865, "c": 6.446}, "sites": [["Fe", "2a", 0, 0, 0], ["Sc", "4l", 0, 0.5, 0.2315], ["Np", "2d", 0, 0, 0.5], ["O", "4g", 0.2948, 0, 0], ["O", "4h", 0.2998, 0, 0.5], ["O", "8n", 0, 0.1887, 0.2578]], "relaxed_in": "r²SCAN+U (U = 2.5 eV on Fe)", "starting_structure": "a calculated one from the Alexandria database"}, "ground_state": {"method": "r²SCAN+U", "program": "dft", "energy_above_hull_meV_per_atom": 89, "magnetic_order": "antiferromagnetic"}, "notes_on_the_results": {"notes": ["Every transition is moved up by 1.52 eV, which makes the least direct gap 2.50 eV, as in HSE06. The band gap in HSE06 is 2.45 eV, and without phonons nothing is absorbed between the two.", "The transition across r²SCAN+U's least direct gap is forbidden or nearly so: its Kane energy 2|p|²/m is under 0.01 eV. No transition at that point up to 3.0 eV higher has a mean Kane energy of 1 eV.", "Some polarisation reaches 1 per μm at 2.52 eV, and at 2.60 eV all of them do, a spread of 0.09 eV. By axis, it is first reached at 2.57 eV along a, 2.52 eV along b and 2.60 eV along c.", "Up to 9 eV, the mean ε₂, smoothed by 0.1 eV, has peaks of 0.58 at 2.7 eV, 3.7 at 3.8 eV, 4.6 at 5.7 eV and 5.7 at 7.2 eV.", "The mean index rises by 0.2134 from 656 to 486 nm, for an Abbe number of 6.7, which doesn't count, since the crystal absorbs at or near those wavelengths.", "Sunlight (AM1.5G) offers 6.9 mA/cm² above the band gap of 2.45 eV, of which a film 500 nm thick on a mirror, with no reflection at its front, absorbs 5.3. With only the radiative loss of a perfect absorber with that gap, a film's efficiency would be 10.3%. That is as uncertain as the absorption near the edge.", "The shift exceeds the gap that it corrects, so the strength of the absorption near the edge is uncertain. Where that absorption is strong, the index is uncertain too, even at long wavelengths. In a magnet one shift for all transitions is crude, and those within an ion's own shell, which colour many such crystals, are missing. If p, d or f levels of Np form a band edge, spin–orbit coupling mixes them, which can brighten a weak or forbidden transition, though not one that parity forbids, and can shrink the spread between polarisations. r²SCAN+U misplaces the f levels of Np, so the transitions from or to them are unreliable."]}, "run_times": {"this_property": ["HSE06 single point with band energies (24 atoms, 30 k-points, bands at 7 k-points, spin-polarised): 19 min on 16 vCPUs (Intel Xeon).", "r²SCAN+U single point with independent-particle optics, 2 runs (24 atoms, 128 k-points, spin-polarised): 25 s (1 k-point for the optics, 85 empty bands) and 29 min (120 empty bands, k·p interpolation between the k-points) on 16 vCPUs.", "Together these used 13 vCPU-hours."]}}